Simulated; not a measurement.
{"formula": "CuMg2GaS4", "space_group": "I-42m", "property": "Bader charges", "method": {"name": "r²SCAN, with Bader's analysis of the density", "program": "our DFT code", "known_error": "In our tests on over 100 crystals, our DFT code's and VASP's mean charges of an element differed by 0.01 e in the median, and by about 0.3 e at most, in perchlorates, where our DFT code's match a calculation with all the electrons."}, "notes": ["A Bader charge is not an oxidation state: in a salt it's usually smaller, and in an alloy it also counts how the atoms share the space.", "Our own script averages the atoms' charges, and gives any maximum of the density on a bond between two like atoms of a non-metal or metalloid to those atoms.", "The remaining notes are on the crystal's structure and ground state.", "r²SCAN puts Cu's and Ag's filled d levels too high, so such a compound's gap is typically 0.6 to 1.1 eV too narrow, and can close."], "structure": {"cell": {"a": 5.492, "c": 10.922}, "sites": [["Cu", "2a", 0, 0, 0], ["Mg", "4d", 0, 0.5, 0.25], ["Ga", "2b", 0, 0, 0.5], ["S", "8i", 0.2464, 0.2464, 0.384]], "relaxed_in": "r²SCAN", "starting_structure": "a calculated one, made by putting other elements into a structure from the Materials Project or the Crystallography Open Database and relaxing it with the learned potential PET-OMat"}, "values": {"mean_charges_e": {"Cu": 0.53, "Mg": 1.67, "Ga": 1.32, "S": -1.3}, "mean_basin_volumes_Å3": {"Cu": 14.8, "Mg": 6.2, "Ga": 12.6, "S": 31.2}}, "ground_state": {"method": "r²SCAN", "program": "our DFT code", "energy_above_hull_meV_per_atom": 38, "magnetic_order": "none"}, "run_times": {"this_property": ["Our DFT code, r²SCAN single point with Bader charges (8 atoms, 245 k-points): 14 s on 4 vCPUs (Intel Xeon)."]}}